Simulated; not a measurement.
{"formula": "CaCrF5", "space_group": "Immm", "property": "magnetic ground state among collinear orders", "method": {"name": "r²SCAN+U (U = 1 eV on Cr)", "program": "dft", "known_error": "On oxides and halides with a U in our tests, it told rightly whether a magnet has a net moment or is an antiferromagnet in 158 of 184, missed measured ordered moments by 0.3 μB on average, and gave an order to 10 of 11 that really have none. Its competing phases and elements may have used any of our builds. Put on one zero, their energies agreed within 0.13 meV per atom in nine of ten, but about one magnetic run in fifty ended in another state."}, "notes": ["The moments are spins alone, and a site's is that within a sphere whose radius is about 0.4 of its atom's shortest bond.", "In our tests on five chlorides and bromides, the gap in r²SCAN with a U was up to 1.5 eV too narrow. We have tested no fluoride, whose gap may be several eV too narrow."], "caution": "Some of these results are doubtful; see the notes after them.", "structure": {"cell": {"a": 3.827, "b": 6.511, "c": 8.138}, "sites": [["Ca", "2a", 0, 0, 0], ["Cr", "2c", 0.5, 0.5, 0], ["F", "2d", 0.5, 0, 0.5], ["F", "4h", 0, 0.2949, 0.5], ["F", "4i", 0, 0, 0.2687]], "relaxed_in": "r²SCAN+U (U = 1 eV on Cr)", "starting_structure": "a calculated one from the Alexandria database"}, "values": {"magnetic_order": "antiferromagnetic", "kind_of_order_is_decided_in_this_method": true, "net_moment_μB_per_formula_unit": 0.0, "site_moments_μB": {"Cr": [2.38, -2.38]}, "list_of_orders": [{"order": "the ground state's order (spins opposed in all of the Cr–Cr pairs at 3.84 Å, half at 5.55 Å and all at 6.50 Å)", "energy_meV_per_magnetic_atom": -16.9}, {"order": "spins opposed in all of the Cr–Cr pairs at 3.84 Å, half at 5.55 Å and none at 6.50 Å", "energy_meV_per_magnetic_atom": -16.9}, {"order": "spins opposed in none of the Cr–Cr pairs at 3.84 Å, half at 5.55 Å and all at 6.50 Å", "energy_meV_per_magnetic_atom": -0.1}, {"order": "parallel spins", "energy_meV_per_magnetic_atom": 0}]}, "ground_state": {"method": "r²SCAN+U", "program": "dft", "energy_above_hull_meV_per_atom": 23}, "notes_on_the_results": {"notes": ["By their coarse meshes of k-points, the list's energies can be several meV off.", "Another structure of this formula, a measured one (COD 1525475) in space group C2/c, lies 16 meV per atom below the crystal.", "Spins are opposed in all of the Cr–Cr pairs at 3.83 Å. The spins form alternating (110) layers, 3.3 Å apart. The pairs that F bridges at over 140° are Cr–F–Cr at 3.83 Å (180°), all opposed.", "This is the lowest state found from six collinear starts. The list's distances and energies, per Cr, are from rougher runs with fewer k-points, on the structure relaxed from parallel spins. With the two compared states relaxed and with the full k-points, this state lies 17.2 meV per Cr below parallel spins. The list leaves out further states, from 0.0 up."]}}